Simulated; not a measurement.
{"formula": "Na2BeF4", "space_group": "Pnma", "property": "band gap under pressure", "method": {"name": "r²SCAN, from cells of slightly less and more volume with the shape and atoms relaxed, at 0 K", "program": "dft", "known_error": "In our tests of r²SCAN on nine mostly stiff crystals without moments, the gap's dE/d ln V was on average 1.0 eV from the measured one and its dE/dP 7 meV per GPa, though a soft crystal's error per GPa can be many times that."}, "notes": ["The remaining notes are on the crystal's structure and ground state.", "The gap of a halide in r²SCAN is typically 25 to 35% too narrow, by our tests."], "values": {"gap_slope_with_pressure_meV_per_GPa": 110, "gap_slope_with_log_volume_eV": -4.62, "least_direct_gap_slope_with_log_volume_eV": -4.62, "hydrostatic_bulk_modulus_GPa": 42.1}, "structure": {"cell": {"a": 10.848, "b": 6.509, "c": 4.863}, "sites": [["Na", "4a", 0, 0, 0], ["Na", "4c", 0.2213, 0.25, 0.4874], ["Be", "4c", 0.4041, 0.25, 0.9258], ["F", "4c", 0.038, 0.25, 0.696], ["F", "4c", 0.4063, 0.25, 0.2426], ["F", "8d", 0.1611, 0.5576, 0.3024]], "relaxed_in": "r²SCAN", "starting_structure": "a calculated one from the Materials Project"}, "ground_state": {"method": "r²SCAN", "program": "dft", "energy_above_hull_meV_per_atom": 0, "band_gap_eV": 7.72, "magnetic_order": "none"}, "notes_on_the_results": {"notes": ["With 2% less and more volume (steps of 0.02 in ln V), and the shape and atoms relaxed, the pressure changes by +0.89 and −0.80 GPa, which is a bulk modulus of 42.1 GPa. Each 1% of volume changes a by 0.50%, b by 0.30% and c by 0.21%.", "The r²SCAN gap changes by +94 meV when squeezed and by −91 meV when stretched, so dE/d ln V is −4.62 eV and dE/dP is 109.7 meV per GPa.", "The gap stays direct, so the least direct gap has nearly the same slope."]}, "run_times": {"this_property": ["r²SCAN relaxation in a fixed cell, 8 runs (28 atoms, 120 k-points): from 7 s (1 step) to 20 s (4 steps) on 16 vCPUs, summing to 99 s.", "r²SCAN single point with band energies, 3 runs (28 atoms, 36 k-points, bands at 39 k-points): 6 to 8 s each on 16 vCPUs (AMD EPYC), summing to 20 s.", "Together these used 32 vCPU-minutes."]}}